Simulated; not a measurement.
{"step": "CH3C(CH3)OH* → CH3C(CH2)OH* + H*", "face": "Cu(111)", "about": "Part of a network of reactions for the thermal atomic layer deposition of Cu on itself. The slab was cut from the crystal at rev-vdW-DF2's lattice (a = 3.608 Å), and is 6.2 Å thick, with its lowest 50% of atoms held. In rev-vdW-DF2's tests of this slab with Cl, CO and an adatom, a finer k-mesh than the energies' moved an energy of adsorption by up to 0.02 eV (1.4%), a wider cell (where the site was the same) by 0.03 eV (2.2%), and more held layers by 0.04 eV (3.0%), where the percentages are of those energies' mean size.", "method": "Plane-wave PAW DFT in our DFT code. rev-vdW-DF2 made the structures and vibrations, from starts that learned potentials proposed, and r²SCAN+rVV10, optB88-vdW and RPBE are single points on those structures. optB88-vdW is close kin to rev-vdW-DF2, so their agreement shows little, and RPBE has no dispersion, so it binds large fragments too weakly. A star marks what is adsorbed. Each fragment is alone in its cell on a clean face, where a film that grows is crowded and rough. Energies are electronic, with no zero-point energy unless they say so. The slab is Cu64, with its lowest 32 atoms held, in a cell of 0.90 nm² by 25 Å, with a dipole correction. Its k-mesh is 2×2 shifted for structures and 4×4 shifted for energies, which are extrapolated from a Gaussian smearing of 0.2 eV. Each energy had a search for lower electronic states. rev-vdW-DF2's also tested for a magnet, and the other methods have spin only where it found one. Wavenumbers are with the slab held still, so by the reduced mass the stretch of a bond to one of its atoms is too low, by up to about half where that atom is much the lighter. Reactants and products are each at their lowest found, and apart, from runs that aren't among those timed here. Atoms count as bonded within 1.22 times the sum of their covalent radii plus 0.1 Å, and hollows of different stacking aren't told apart.", "search": "The learned potential PET-MAD began 18 scans and 40 guesses with the bonds half made, and refined the lowest, which it also tried at 24 other places. Another learned potential climbed from 32 copies of the lowest tops. DFT tried 4 of the lowest paths, and a lower one may exist. Moves between sites and conformers are taken to be faster than the step. One calculator jumped between all these structures, which is the likely cause of any warning on its trajectory's energy.", "known_errors": ["Against 15 barriers of small molecules on Ru, Rh, Ir and NiAl, derived from measurements (three are those of functionals that match molecular beams, one of them RPBE), the mean absolute error was 0.41 eV (46% of the mean size) in rev-vdW-DF2, 0.50 (55%) in r²SCAN+rVV10, 0.35 (39%) in optB88-vdW and 0.16 (18%) in RPBE. On average rev-vdW-DF2 put the 7 from the gas 0.56 eV (77%) too low, the 5 splittings on the surface 0.29 eV (31%) too low and the 3 recombinations 0.28 eV (22%) too high. In rev-vdW-DF2, 29 differences between them of over 0.2 eV (0.87 on average) were 58% off, and 86% had the right sign. So rev-vdW-DF2 missed our pass mark (0.2 eV and 25%, with differences under 50% off and 85% right in sign). RPBE met it. Trends between faces are barely tested. No measured case had a halogen, a precursor or a large ligand, or was on Mo or a silicide.", "A random 162 steps were searched again on PET-MAD alone, about three times as hard and from another seed. In rev-vdW-DF2 its top was over 0.1 eV lower (about 14% of a typical barrier) in 24, and that much higher in 11. Only 10 of the lower ones were converged saddles that lead to the products, and those were at most 0.5 eV lower.", "As a test of the program alone, VASP made r²SCAN+rVV10 single points on the same structures for 1099 steps of smaller fragments without spin. Its barriers differed from our DFT code's by a mean 0.004 eV (0.6% of their mean size), and by at most 0.03."], "outcome": "The top is a saddle that was converged on DFT's forces, with a negative curvature along its mode. DFT relaxations from its two sides gave the structures before and after it. Those could stop at 0.05 eV/Å, so either may be a shelf and no true minimum.", "top_above_the_reactants_eV": {"rev-vdW-DF2": 0.47, "r²SCAN+rVV10": 0.62, "optB88-vdW": 0.51, "RPBE": 0.21, "range": "0.41 eV, 91% of their mean size (0.15 eV without RPBE)"}, "reaction_energy_eV": {"rev-vdW-DF2": -0.23, "r²SCAN+rVV10": -0.29, "optB88-vdW": -0.19, "RPBE": -0.34, "range": "0.15 eV, 57% of their mean size (0.10 eV without RPBE)", "signs": "agree"}, "rates": {"about": "By transition-state theory, at kT/h over the highest in free energy of the top and the two sides, with no tunnelling, diffusion or count of equivalent paths. Where two fragments meet, a constant is per site, and is to be multiplied by both coverages. The adsorbate's atoms vibrate harmonically on a rigid slab, with imaginary modes and those under 50 cm⁻¹ raised to that, which understates the entropy of what is loosely bound.", "°C": [200, 300, 400], "forward": {"rev-vdW-DF2_zero_point_change_to_the_top_eV": -0.19, "rev-vdW-DF2_prefactor_over_the_top_at_300_°C_per_s": "8.8e+13", "log10_rate_constant_per_s": {"rev-vdW-DF2": [10.9, 11.5, 11.9], "r²SCAN+rVV10": [9.3, 10.2, 10.8], "optB88-vdW": [10.4, 11.1, 11.6], "RPBE": [13.0, 13.1, 13.1], "range": [3.7, 2.9, 2.3], "range_without_RPBE": [1.6, 1.3, 1.1]}}, "backward": {"rev-vdW-DF2_zero_point_change_to_the_top_eV": -0.08, "rev-vdW-DF2_prefactor_over_the_top_at_300_°C_per_s": "1.8e+13", "log10_rate_constant_per_s": {"rev-vdW-DF2": [6.6, 7.8, 8.7], "r²SCAN+rVV10": [4.4, 6.0, 7.1], "optB88-vdW": [6.5, 7.8, 8.6], "RPBE": [7.5, 8.4, 9.0], "range": [3.1, 2.4, 1.9], "range_without_RPBE": [2.2, 1.8, 1.6]}}}, "in_rev-vdW-DF2": {"apart": {"CH3C(CH3)OH*": "C to 1 Cu; O to 1 Cu", "CH3C(CH2)OH*": "C to 1 Cu", "H*": "H to 3 Cu"}, "along_the_path": {"before": {"eV_against_the_top_on_the_structures_mesh": -0.26, "parting_C1–H2_Å": 1.16, "bonded": "no bond to the slab"}, "top": {"eV_against_the_top_on_the_structures_mesh": 0.0, "parting_C1–H2_Å": 1.56, "bonded": "H to 1 Cu"}, "after": {"eV_against_the_top_on_the_structures_mesh": -0.47, "parting_C1–H2_Å": 3.05, "bonded": "H to 3 Cu"}}, "at_the_top": {"bonds_to_the_slab_Å": {"H2–Cu(s)": [1.84]}, "own_bonds_Å": {"C1–C5": 1.38, "C5–C6": 1.48, "C5–O10": 1.34}, "bader_charge_e": 0.13, "bader_charges_e": {"C1": -0.07, "C5": 0.56, "C6": 0.02, "O10": -1.09}, "work_function_eV": {"clean": 5.02, "with_it": 4.11}, "d_band_centre_of_the_bonded_atoms_when_clean_eV": -2.44, "largest_move_of_a_slab_atom_Å": 0.05, "wavenumbers_cm-1": "858i 27 34 48 74 100 157 225 398 452 471 481 521 679 851 925 971 993 1001 1040 1168 1329 1355 1387 1402 1430 1540 2787 2996 3038 3062 3131 3443", "structure_Å": "C1 0.00 0.00 2.96; H2 -0.11 -0.18 1.41; H3 0.37 -0.99 3.23; H4 0.76 0.79 2.89; C5 -1.30 0.33 3.28; C6 -2.36 -0.66 3.58; H7 -3.12 -0.24 4.26; H8 -2.88 -0.90 2.63; H9 -1.95 -1.59 3.99; O10 -1.80 1.56 3.05; H11 -1.13 2.13 2.60; Cu(s) -0.77 -1.20 0.03"}}, "run_times": ["a search for a fragment's poses with the learned potential PET-MAD (75 atoms): 481 s on 16 vCPUs (AMD EPYC).", "a search for a step's saddles with the learned potential PET-MAD (75 atoms): 661 s on 16 vCPUs (AMD EPYC).", "rev-vdW-DF2 search for a saddle and its ends in our DFT code, with the learned potential PET-MAD choosing the steps, 2 runs (75 atoms): 489 to 1,449 s each on 16 vCPUs (AMD EPYC, Intel Xeon).", "rev-vdW-DF2 relaxation of a slab in our DFT code (64 atoms): 33 s on 16 vCPUs (AMD EPYC).", "rev-vdW-DF2 single point on a slab in our DFT code, with a search for lower electronic states, 3 runs (64 to 75 atoms): 22 to 398 s each on 16 vCPUs (AMD EPYC).", "r²SCAN+rVV10 single point on a slab in our DFT code, with a search for lower electronic states, 2 runs (64 to 75 atoms): 210 to 385 s each on 16 vCPUs (AMD EPYC).", "optB88-vdW single point on a slab in our DFT code, with a search for lower electronic states, 2 runs (64 to 75 atoms): 73 to 138 s each on 16 vCPUs (Intel Xeon).", "RPBE single point on a slab in our DFT code, with a search for lower electronic states, 2 runs (64 to 75 atoms): 50 to 66 s each on 16 vCPUs (AMD EPYC).", "searches for saddles and their ends with a learned potential, and not DFT (75 atoms): 20 s on one shared H100.", "rev-vdW-DF2 force constants of an adsorbate by finite differences in our DFT code, 2 runs (75 atoms): 442 to 443 s each on 16 vCPUs (AMD EPYC)."]}